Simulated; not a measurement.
{"formula": "Li2SrTa2O7", "space_group": "I4/mmm", "property": "infrared spectrum", "method": {"name": "r²SCAN, from the harmonic vibrations at Γ and the Born charges", "program": "dft", "known_error": "In our tests of r²SCAN on 200 measured infrared and Raman lines of 41 crystals, half of the frequencies were within 1.6% and nine in ten within 7%, soft ones worst, but no intensity was compared with a measurement."}, "notes": ["By symmetry, the optical modes are 3A1g + 2B1g + 5Eg, seen in Raman spectra alone; 5A2u + 6Eu, seen in infrared spectra alone; and B2u, seen in neither.", "Only a few kinds of bond are examined in naming a mode's motion, so it may also stretch others.", "The lines are at their harmonic, transverse frequencies. Stability away from Γ wasn't calculated. Intensities are areas, averaged over directions and for a mole of the formula as it's written. A relative one has the largest as 100, and is null where symmetry forbids the line. Brackets give the direction of the field that is absorbed. Only the main shares of the kinetic energy are given.", "The values leave out spin–orbit coupling.", "The remaining notes are on the crystal's structure and ground state.", "The gap in r²SCAN is typically 20 to 30% too narrow, by our tests."], "structure": {"cell": {"a": 3.948, "c": 18.17}, "sites": [["Li", "4d", 0, 0.5, 0.25], ["Sr", "2a", 0, 0, 0], ["Ta", "4e", 0, 0, 0.3846], ["O", "2b", 0, 0, 0.5], ["O", "4e", 0, 0, 0.2816], ["O", "8g", 0, 0.5, 0.1047]], "relaxed_in": "r²SCAN", "starting_structure": "a calculated one from the Materials Project"}, "values": {"infrared_active_lines": 11, "strongest_line_cm-1": 599, "its_intensity_km_per_mol": 4400, "total_intensity_km_per_mol": 16379, "highest_polar_longitudinal_frequency_cm-1": 838, "lines": [{"frequency_cm-1": 72, "symmetry": "Eg", "relative_intensity": null, "raman_active": true, "kinetic_energy": "Ta 96%"}, {"frequency_cm-1": 116, "symmetry": "Eu (⊥ c)", "relative_intensity": 30, "raman_active": false, "kinetic_energy": "Sr 71%, O 23%"}, {"frequency_cm-1": 135, "symmetry": "A1g", "relative_intensity": null, "raman_active": true, "kinetic_energy": "Ta 80%, O 20%"}, {"frequency_cm-1": 136, "symmetry": "Eu (⊥ c)", "relative_intensity": 77, "raman_active": false, "kinetic_energy": "O 44%, Ta 35%"}, {"frequency_cm-1": 157, "symmetry": "A2u (∥ c)", "relative_intensity": 0, "raman_active": false, "kinetic_energy": "Sr 80%, Ta 18%"}, {"frequency_cm-1": 190, "symmetry": "B1g", "relative_intensity": null, "raman_active": true, "kinetic_energy": "Li 69%, O 31%"}, {"frequency_cm-1": 190, "symmetry": "A2u (∥ c)", "relative_intensity": 47, "raman_active": false, "kinetic_energy": "O 53%, Li 41%"}, {"frequency_cm-1": 197, "symmetry": "Eg", "relative_intensity": null, "raman_active": true, "kinetic_energy": "O 97%"}, {"frequency_cm-1": 208, "symmetry": "Eu (⊥ c)", "relative_intensity": 26, "raman_active": false, "kinetic_energy": "O 86%"}, {"frequency_cm-1": 258, "symmetry": "B2u", "relative_intensity": null, "raman_active": false, "kinetic_energy": "O 100%"}, {"frequency_cm-1": 277, "symmetry": "Eu (⊥ c)", "relative_intensity": 25, "raman_active": false, "kinetic_energy": "O 74%, Li 26%"}, {"frequency_cm-1": 311, "symmetry": "B1g", "relative_intensity": null, "raman_active": true, "kinetic_energy": "O 69%, Li 31%"}, {"frequency_cm-1": 348, "symmetry": "Eu (⊥ c)", "relative_intensity": 17, "raman_active": false, "kinetic_energy": "O 54%, Li 46%"}, {"frequency_cm-1": 348, "symmetry": "Eg", "relative_intensity": null, "raman_active": true, "kinetic_energy": "O 97%"}, {"frequency_cm-1": 402, "symmetry": "Eg", "relative_intensity": null, "raman_active": true, "kinetic_energy": "Li 97%"}, {"frequency_cm-1": 420, "symmetry": "A2u (∥ c)", "relative_intensity": 7, "raman_active": false, "kinetic_energy": "Li 52%, O 31%, Ta 16%"}, {"frequency_cm-1": 428, "symmetry": "A1g", "relative_intensity": null, "raman_active": true, "kinetic_energy": "O 87%"}, {"frequency_cm-1": 561, "symmetry": "A2u (∥ c)", "relative_intensity": 39, "raman_active": false, "kinetic_energy": "O 98%", "motion": "stretches Ta–O"}, {"frequency_cm-1": 586, "symmetry": "Eg", "relative_intensity": null, "raman_active": true, "kinetic_energy": "O 99%", "motion": "stretches Ta–O"}, {"frequency_cm-1": 599, "symmetry": "Eu (⊥ c)", "relative_intensity": 100, "raman_active": false, "kinetic_energy": "O 100%", "motion": "stretches Ta–O"}, {"frequency_cm-1": 785, "symmetry": "A1g", "relative_intensity": null, "raman_active": true, "kinetic_energy": "O 93%", "motion": "stretches Ta–O"}, {"frequency_cm-1": 788, "symmetry": "A2u (∥ c)", "relative_intensity": 5, "raman_active": false, "kinetic_energy": "O 96%", "motion": "stretches Ta–O"}]}, "ground_state": {"method": "r²SCAN", "program": "dft", "energy_above_hull_meV_per_atom": 0, "magnetic_order": "none"}, "notes_on_the_results": {"notes": ["The Born charges, as means over directions and each element's atoms, are 1.13 for Li, 2.41 for Sr, 7.28 for Ta and −2.75 for O. A line's dipole needn't follow from the mean Born charges, since their principal values run from −5.83 to −1.45 for O."]}, "run_times": {"this_property": ["r²SCAN DFPT Γ-point phonons, permittivity and Born charges with their ground state (12 atoms, 64 k-points, further k-points of its own for the field's response): 51 s on 4 vCPUs (Intel Xeon Platinum 8488C)."]}}